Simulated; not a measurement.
{"formula": "Ba2ZnTe2F2", "space_group": "P-4m2", "property": "effective masses", "method": {"name": "r²SCAN+rVV10 without spin–orbit coupling or phonons, as the bare bands' conductivity masses, averaged over each edge's carriers at 300 K", "program": "The DFT code and BoltzTraP2 26.3.1", "known_error": "In our tests against HSE06 with spin–orbit coupling, r²SCAN's mean masses were 8% off for the electrons of 12 semiconductors and 13% off for the holes of nine, which were mostly too light."}, "notes": ["A carrier's mass is the harmonic mean over directions.", "The distance to the next band is the least at one k-point, among the states within 0.1 eV of the edge.", "Spin–orbit coupling on its heavy atoms can change the masses markedly.", "Spin–orbit coupling splits a degenerate valence top, and can make the holes' density-of-states mass lighter.", "Values are capped at 50 mₑ. A heavier mass is only rough, and the interpolation's noise can make it far too light.", "The remaining notes are on the crystal's structure and ground state.", "The gap in r²SCAN+rVV10 is typically 20 to 30% too narrow, by our tests.", "With spin–orbit coupling a gap in r²SCAN+rVV10 is usually too narrow, so it needn't be nearer the real one than the gap without."], "values": {"electron_mass_mₑ": 0.31, "electron_masses_by_direction_mₑ": {"in the ab plane": 0.24, "along c": 0.91}, "electron_density_of_states_mass_mₑ": 0.35, "effective_density_of_conduction_states_at_300_K_per_cm3": 5.3e+18, "conduction_bottom_at": "Γ", "distance_to_the_next_conduction_band_eV": 0.46, "hole_mass_mₑ": 1.0, "hole_masses_by_direction_mₑ": {"in the ab plane": 0.68, "along c": "over 50"}, "hole_density_of_states_mass_mₑ": 3.8, "effective_density_of_valence_states_at_300_K_per_cm3": 1.8e+20, "valence_top_at": "Γ", "distance_to_the_next_valence_band_eV": 0.0}, "structure": {"cell": {"a": 4.426, "c": 9.392}, "sites": [["Ba", "2g", 0, 0.5, 0.3457], ["Zn", "1a", 0, 0, 0], ["Te", "2g", 0, 0.5, 0.8381], ["F", "1c", 0.5, 0.5, 0.5], ["F", "1d", 0, 0, 0.5]], "relaxed_in": "r²SCAN+rVV10", "starting_structure": "a calculated one from the Open Quantum Materials Database"}, "ground_state": {"method": "r²SCAN+rVV10", "program": "dft", "energy_above_hull_meV_per_atom": 2, "magnetic_order": "none"}, "notes_on_the_results": {"notes": ["Holes, whose edge lies at Γ: 0.68 mₑ in the ab plane and 57 along c, with a harmonic mean of 1.01. Their density-of-states mass, with all bands and valleys, is 3.78 mₑ. Two bands meet at the edge, to within 5 meV."]}, "run_times": {"this_property": ["r²SCAN+rVV10 single point with band energies, 3 runs (7 atoms, 75 k-points): from 8 s (bands at 1 k-point) to 26 s (bands at 116 k-points) on 4 vCPUs (AMD EPYC), summing to 51 s.", "r²SCAN+rVV10 single point with band energies, 4 runs (7 atoms, 75 k-points): from 11 s to 15 s (both of those: bands at 320 k-points) on 16 vCPUs (AMD EPYC), summing to 51 s.", "BoltzTraP2, band interpolation and Boltzmann transport (7 atoms, 3 bands, 630 irreducible k-points): 19 s on 4 vCPUs (AMD EPYC).", "Together these used 18 vCPU-minutes."]}}